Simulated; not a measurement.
{"title": "Nb dissolved in AuAl₂", "series": ["Guests in AuAl₂, on the Al site", "Guests in AuAl₂, on the Au site", "Nb in intermetallic compounds, on a host atom's site"], "method": "Plane-wave PAW DFT in our DFT code, in a neutral periodic cell of the ideal crystal, of fixed size, at 0 K, with no zero-point energy or spin–orbit coupling. The learned potential PET-MAD-S 1.6 proposed starting structures, and gives none of the values. r²SCAN relaxed them with quicker settings: a 2×2×2 k-mesh, a smearing of 0.2 eV, coarser grids, larger cores for a host's late metals, and plane waves that fade out around 390 eV. r²SCAN's energies are single points at those structures, on a 6×6×6 mesh (interpolated from a coarser one) with that cutoff at 450 eV and a search for lower electronic and magnetic states, and are extrapolated from a smearing of 0.1 eV to none. PBEsol, RPBE and optB86b-vdW gave single points on the coarse mesh, with spin only where r²SCAN has moments and with those structures stretched to each one's own lattice, and take r²SCAN's correction for the mesh.", "definitions": "A solution energy is that of putting one guest atom in the crystal, and is positive where that costs energy. The guest comes from body-centred cubic Nb. A removed host atom goes to a reservoir at either of two limits. Each is where the host meets that pure element (face-centred cubic Au; face-centred cubic Al) or, if that comes first, where the other element's vacancies cost nothing. Each method has its own limits, which are named as in r²SCAN. These are outer bounds, which ignore antisites, the host's other compounds and any that the guest would form. A relaxation volume is by how much the defect would swell a free crystal, from the cell's pressure. The strain energy is roughly what that swelling would take off the solution energy, and hasn't been taken off. A route's highest saddle includes the making of any vacancy, and so is its activation energy in equilibrium, along its easiest direction. Routes and sites that aren't listed aren't compared, and may be lower.", "known_errors": "These solution energies haven't been checked against measurements. In compounds, activation energies were on average 51% off the measured ones, and 9 of 10 were too high. That misses our mark for the values. In tests, a final mesh 1.6 times as dense moved 9 solution energies by 0.03 eV on average (0.9% of their size, and 0.06 eV at most). Cells of twice the size moved 15 solution energies by 0.05 eV on average (1.4% of their size, and 0.19 eV at most). VASP in our DFT code's place moved 9 solution energies by 0.01 eV on average (0.3% of their size, and 0.03 eV at most).", "doubts": ["Some of these results are doubtful; see the notes after them."], "host": {"name": "AuAl₂", "structure": "fluorite", "space_group": "Fm-3m (225)", "r²SCAN lattice constants, Å": [6.012, 6.012, 6.012], "r²SCAN bulk modulus, GPa": 118, "supercell": "96 sites, at least 12.02 Å from their images", "formation energy, eV per atom": {"r²SCAN": -0.48, "PBEsol": -0.45, "RPBE": -0.42, "optB86b-vdW": -0.44}, "r²SCAN mean Bader charges, e": {"Au": -3.81, "Al": 1.9}, "r²SCAN chemical potentials, in eV from the pure elements'": {"Au-rich": {"Au": 0.0, "Al": -0.73}, "Al-rich": {"Au": -1.45, "Al": 0.0}}}, "sites": {"on the Au site": {"solution energy, eV": {"against pure Au": {"r²SCAN": 3.94, "PBEsol": 3.94, "RPBE": 3.56, "optB86b-vdW": 3.74}, "Au-rich": {"r²SCAN": 3.94, "PBEsol": 3.94, "RPBE": 3.56, "optB86b-vdW": 3.74}, "Al-rich": {"r²SCAN": 2.48, "PBEsol": 2.58, "RPBE": 2.31, "optB86b-vdW": 2.41}}, "agreement": "r²SCAN, PBEsol, RPBE and optB86b-vdW put its value against pure Au from 3.56 to 3.94 eV, a spread of 10% of r²SCAN's value.", "in r²SCAN": {"guest's nearest atoms' distances, Å": {"Al": [2.64, 2.64, 2.64, 2.72, 2.79, 2.79, 2.79, 2.94]}, "guest's Bader charge, e": -1.0, "guest's Bader volume, Å³": 27.2, "guest's moment, μB": 0.0, "relaxation volume, Å³": 5.9, "those distances in the perfect crystal, Å": {"Al": [2.6, 2.6, 2.6, 2.6, 2.6, 2.6, 2.6, 2.6]}, "guest's distance from the site, Å": 0.73, "largest move of a host atom, Å": 0.85, "strain energy of the fixed cell, eV": 0.01, "atoms around the guest (x y z from it, Å)": "Al 1.10 -2.13 1.10; Al -2.13 1.10 1.10; Al 1.10 1.10 -2.13; Al 1.57 1.57 1.57; Al -1.82 -1.82 1.08; Al 1.08 -1.81 -1.82; Al -1.82 1.08 -1.82; Al -1.70 -1.70 -1.70"}}, "on the Al site": {"solution energy, eV": {"against pure Al": {"r²SCAN": 1.71, "PBEsol": 1.81, "RPBE": 1.72, "optB86b-vdW": 1.83}, "Au-rich": {"r²SCAN": 0.98, "PBEsol": 1.13, "RPBE": 1.09, "optB86b-vdW": 1.17}, "Al-rich": {"r²SCAN": 1.71, "PBEsol": 1.81, "RPBE": 1.72, "optB86b-vdW": 1.83}}, "agreement": "r²SCAN, PBEsol, RPBE and optB86b-vdW put its value against pure Al from 1.71 to 1.83 eV, a spread of 7% of r²SCAN's value.", "in r²SCAN": {"guest's nearest atoms' distances, Å": {"Au": [2.64, 2.64, 2.64, 2.64], "Al": [3.02, 3.02, 3.02, 3.02, 3.02, 3.02]}, "guest's Bader charge, e": 1.29, "guest's Bader volume, Å³": 15.8, "guest's moment, μB": 0.0, "relaxation volume, Å³": 5.3, "those distances in the perfect crystal, Å": {"Au": [2.6, 2.6, 2.6, 2.6], "Al": [3.01, 3.01, 3.01, 3.01, 3.01, 3.01]}, "guest's distance from the site, Å": 0.0, "largest move of a host atom, Å": 0.04, "strain energy of the fixed cell, eV": 0.01, "atoms around the guest (x y z from it, Å)": "Au 1.53 -1.53 -1.53; Au -1.53 -1.53 1.53; Au 1.53 1.53 1.53; Au -1.53 1.53 -1.53; Al 0.00 0.00 3.02; Al -3.02 0.00 0.00; Al 0.00 3.02 0.00; Al 0.00 0.00 -3.02; Al 0.00 -3.02 0.00; Al 3.02 0.00 0.00"}}}, "compared": {"Au-rich": {"lowest of these sites": {"r²SCAN": "Al site", "PBEsol": "Al site", "RPBE": "Al site", "optB86b-vdW": "Al site"}, "each route's highest saddle over the guest on its lowest site, eV": {"by Al vacancies": {"r²SCAN": 2.22, "PBEsol": 2.18, "RPBE": 1.74, "optB86b-vdW": 1.98}}}, "Al-rich": {"lowest of these sites": {"r²SCAN": "Al site", "PBEsol": "Al site", "RPBE": "Al site", "optB86b-vdW": "Al site"}, "each route's highest saddle over the guest on its lowest site, eV": {"by Al vacancies": {"r²SCAN": 2.95, "PBEsol": 2.86, "RPBE": 2.37, "optB86b-vdW": 2.64}}}}, "notes_on_the_results": {"doubts": ["The route by Al vacancies has doubts, which its own record lists."]}, "run_times": ["r²SCAN relaxation of the perfect supercell, in our DFT code (96 atoms): 43 s on 16 vCPUs (AMD EPYC).", "r²SCAN single points at the full cutoff, on the fine mesh with a search for lower electronic states, and on the coarse mesh, in our DFT code, 3 runs (96 atoms): 25 to 32 s each on one H100.", "single points in PBEsol, RPBE, optB86b-vdW, in our DFT code, 3 runs (96 atoms): 9 to 17 s each on one H100.", "relaxations of a reference crystal or molecule in each functional, in our DFT code, 8 runs (1 to 3 atoms): 4 to 14 s each on 8 vCPUs (AMD EPYC, Intel Xeon).", "a search for single sites' forms with the learned potential PET-MAD-S 1.6, which only proposes structures, 2 runs (96 atoms): 47 to 61 s each on 4 vCPUs (Intel Xeon).", "r²SCAN relaxations of one site, in our DFT code, 2 runs (96 atoms): 148 to 213 s each on 8 vCPUs (AMD EPYC 9755)."]}